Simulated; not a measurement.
{"formula": "C14H13N3O2S", "space_group": "P-1", "property": "refractive index and optical absorption", "method": {"name": "r²SCAN+rVV10 by independent particles, moved to HSE06's gap, without excitons, local fields, phonons or spin–orbit coupling", "program": "dft", "known_error": "In our tests on three crystals of molecules or rare-gas atoms the refractive index was 6 to 9% too high, partly because their relaxed cells are denser than the measured ones."}, "notes": ["Local fields, which are strong in a molecule or a molecular ion, would lower the index most along its bonds, and can halve the birefringence, though they hardly changed a carbonate's.", "The onsets rest on HSE06's gap, which is too narrow in such crystals, and leave out excitons, which lower a real edge and so take back much of that error, or reverse it. In our two tests, that gap lay 0.3 and 0.4 eV above the measured edge of absorption.", "Coordinates of k are in the reciprocal axes of the conventional cell.", "The remaining notes are on the crystal's structure and ground state.", "In a crystal of molecules, the gap in r²SCAN+rVV10 was typically 35 to 45% narrower than by G₀W₀ in our tests."], "structure": {"cell": {"a": 7.351, "b": 9.475, "c": 10.411, "alpha": 113.67, "beta": 91.67, "gamma": 108.18}, "sites": [["C", "2i", 0.0259, 0.2581, 0.3623], ["C", "2i", 0.0525, 0.2906, 0.1354], ["C", "2i", 0.0473, 0.8172, 0.7976], ["C", "2i", 0.2091, 0.5205, 0.0802], ["C", "2i", 0.2705, 0.3843, 0.8673], ["C", "2i", 0.2809, 0.9383, 0.3621], ["C", "2i", 0.3092, 0.2559, 0.7527], ["C", "2i", 0.3332, 0.5557, 0.9086], ["C", "2i", 0.3559, 0.5686, 0.6762], ["C", "2i", 0.4028, 0.1009, 0.1875], ["C", "2i", 0.412, 0.644, 0.8249], ["C", "2i", 0.4191, 0.6553, 0.597], ["C", "2i", 0.4595, 0.1791, 0.336], ["C", "2i", 0.4676, 0.1898, 0.109], ["H", "2i", 0.0062, 0.6295, 0.5814], ["H", "2i", 0.0287, 0.9357, 0.8526], ["H", "2i", 0.0467, 0.8298, 0.5964], ["H", "2i", 0.1826, 0.2881, 0.3847], ["H", "2i", 0.1414, 0.9213, 0.3064], ["H", "2i", 0.2038, 0.8416, 0.8167], ["H", "2i", 0.2591, 0.9067, 0.4514], ["H", "2i", 0.2563, 0.4423, 0.6232], ["H", "2i", 0.3102, -0.0277, 0.1335], ["H", "2i", 0.3524, 0.8634, 0.2879], ["H", "2i", 0.4012, 0.2986, 0.684], ["H", "2i", 0.3752, 0.5975, 0.4822], ["H", "2i", 0.4237, 0.1302, -0.0059], ["O", "2i", 0.2525, 0.1107, 0.7303], ["O", "2i", 0.4037, 0.1078, 0.4242], ["N", "2i", 0.0971, 0.2371, 0.0092], ["N", "2i", 0.1858, 0.3667, 0.9803], ["N", "2i", 0.2956, 0.6378, 0.0409], ["S", "2i", 0.1202, 0.5072, 0.227]], "relaxed_in": "r²SCAN+rVV10", "starting_structure": "a measured one from the Crystallography Open Database"}, "values": {"refractive_index_at_long_wavelengths": 1.89, "electronic_permittivity": 3.56, "refractive_index_at_589_nm": 1.98, "refractive_index_at_589_nm_by_polarisation": {"at 19° from a": 1.6, "at 48° from c": 2.03, "at 34° from b": 2.26}, "birefringence_at_long_wavelengths": 0.527, "birefringence_at_589_nm": 0.663, "abbe_number": 10, "onset_of_direct_absorption_at_1_per_μm_eV": 3.36, "onset_above_band_gap_eV": 0.01, "onset_of_direct_absorption_at_10_per_μm_eV": 3.36, "direct_absorption_at_589_nm_per_μm": 0, "efficiency_of_an_ideal_solar_cell_0.5_μm_thick_by_direct_absorption_percent": 1.7}, "ground_state": {"method": "r²SCAN+rVV10", "program": "dft", "energy_above_hull_meV_per_atom": 267, "magnetic_order": "none"}, "notes_on_the_results": {"notes": ["Every transition is moved up by 0.72 eV, which makes the least direct gap 3.36 eV, as in HSE06. That is also its band gap, to within 0.02 eV.", "The transition across r²SCAN+rVV10's least direct gap, at the zone-boundary point k = (0, 0.5, 0), is allowed: its Kane energy 2|p|²/m is 1.02 eV, as a mean over polarisations.", "Some polarisation reaches 1 per μm at 3.36 eV, and at 4.31 eV all of them do, a spread of 0.94 eV. The first polarisation lies at 14° from b and the last at 34° from a, 79° apart. In between, the strongest absorption falls back to 0.00 per μm, at 3.90 eV.", "Up to 10 eV, the mean ε₂, smoothed by 0.1 eV, has peaks of 4.1 at 3.5 eV, 2.9 at 5.1 eV, 2.6 at 6.0 eV and 2.2 at 7.7 eV.", "The remaining notes are on the crystal's structure and ground state.", "Its volume ends 7% smaller than in the measured structure from which it began. The calculation leaves out thermal and zero-point expansion."]}, "run_times": {"this_property": ["HSE06 single point with band energies (66 atoms, 18 k-points, bands at 7 k-points): 45 s on 32 vCPUs (Intel Xeon).", "r²SCAN+rVV10 single point with independent-particle optics (66 atoms, 36 k-points, 256 bands, k·p interpolation between the k-points): 42 s on 16 vCPUs (AMD EPYC).", "r²SCAN+rVV10 single point with independent-particle optics (66 atoms, 36 k-points, 1 k-point for the optics, 91 empty bands): 33 s on 16 vCPUs (AMD EPYC).", "Together these used 44 vCPU-minutes."]}}